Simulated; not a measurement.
{"formula": "Ag3Au7Al2", "space_group": "P-1", "property": "electric field gradients and quadrupole couplings", "method": {"name": "r²SCAN", "program": "dft", "known_error": "These runs use's own PAW data, which differ from the ground state's."}, "notes": ["The gradients are for atoms at rest. Vzz is the tensor's principal value of largest size. A coupling is the size of eQVzz/h, for the isotope's tabulated quadrupole moment Q (Stone, IAEA, INDC(NDS)-0833, 2021). A site's number counts its element's sites in the structure's order.", "Spin–orbit coupling is left out, which can move the gradients at and beside Au. In our tests it moved some heavy elements' by next to nothing, and Bi's in Bi₂Se₃ by over half."], "caution": "Some of these results are doubtful; see the notes after them.", "values": {"sites": {"Ag1": {"Vzz_1e21_V_per_m2": -3.78, "asymmetry": 0.41}, "Ag2": {"Vzz_1e21_V_per_m2": -4.93, "asymmetry": 0.46}, "Au1": {"Vzz_1e21_V_per_m2": 5.3, "asymmetry": 0.45, "Vzz_axis": "at 53° to its shortest bond (to Al)", "isotope": "197Au", "quadrupole_coupling_size_MHz": 70.1, "highest_NQR_line_MHz": 36.2}, "Au2": {"Vzz_1e21_V_per_m2": -14.9, "asymmetry": 0.84, "Vzz_axis": "at 43° to its shortest bond (to Al)", "isotope": "197Au", "quadrupole_coupling_size_MHz": 197, "highest_NQR_line_MHz": 109}, "Au3": {"Vzz_1e21_V_per_m2": 19.8, "asymmetry": 0.89, "Vzz_axis": "at 76° to its shortest bond (to Al)", "isotope": "197Au", "quadrupole_coupling_size_MHz": 262, "highest_NQR_line_MHz": 147}, "Au4": {"Vzz_1e21_V_per_m2": -8.65, "asymmetry": 0.83, "Vzz_axis": "towards a neighbouring Au", "isotope": "197Au", "quadrupole_coupling_size_MHz": 114, "highest_NQR_line_MHz": 63.4}, "Al": {"Vzz_1e21_V_per_m2": -2.34, "asymmetry": 0.22, "isotope": "27Al", "quadrupole_coupling_size_MHz": 8.31, "highest_NQR_line_MHz": 2.47}}}, "structure": {"cell": {"a": 4.925, "b": 5.15, "c": 9.352, "alpha": 83.97, "beta": 83.22, "gamma": 68.74}, "sites": [["Ag", "1a", 0, 0, 0], ["Ag", "2i", 0.047, 0.0464, 0.6704], ["Au", "1e", 0.5, 0.5, 0], ["Au", "2i", 0.0426, 0.5224, 0.8203], ["Au", "2i", 0.5024, 0.2384, 0.5441], ["Au", "2i", 0.4688, 0.9831, 0.1628], ["Al", "2i", 0.4398, 0.4329, 0.2824]], "relaxed_in": "r²SCAN", "starting_structure": "a calculated one from the Alexandria database"}, "ground_state": {"method": "r²SCAN", "program": "dft", "energy_above_hull_meV_per_atom": 59, "magnetic_order": "none"}, "notes_on_the_results": {"notes": ["By Löwdin's projections in the DFT code, Au2's d orbitals hold 9.73 electrons, and dxy + dx²−y² − (dxz + dyz)/2 − dz² is +0.04, with z along the axis of Vzz; Au3's d orbitals hold 9.70 electrons, and dxy + dx²−y² − (dxz + dyz)/2 − dz² is −0.09, with z along the axis of Vzz; Au4's d orbitals hold 9.73 electrons, and dxy + dx²−y² − (dxz + dyz)/2 − dz² is +0.01, with z along the axis of Vzz. These counts move charge from anions to cations, so they compare only between sites with like neighbours, and to about 0.03 electron. A positive imbalance makes Vzz more positive, but uneven p orbitals, which aren't counted, often outweigh it.", "The gradient at Au1, Au2, Au3 and Au4 is less sure than the known error says. Those of linear gold(I) were 11 to 38% too small, and those of square-planar gold(III) up to 1.9 mm/s off, most of all where the measured one is near zero.", "At Ag1, Ag2 and Al, a coarser mesh of k-points may change the gradient by up to a quarter, or by 0.04 × 10²¹ V/m² where it is small.", "Where the asymmetry is near 1, Vzz's sign and axis say little."]}, "run_times": {"this_property": ["r²SCAN single point with electric field gradients (12 atoms, 924 k-points): 1.7 min on 16 vCPUs (Intel Xeon).", "r²SCAN single point with electric field gradients on a coarser k-mesh as a check (12 atoms, 420 k-points): 44 s on 16 vCPUs (Intel Xeon).", "r²SCAN single point (12 atoms, 420 k-points): 54 s on 16 vCPUs (Intel Xeon).", "Together these used 53 vCPU-minutes."]}}